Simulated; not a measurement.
{"film": "amorphous InGaZnO₄ of low density (4.75 g/cm³)", "defect": "one added H", "method": "Plane-wave PAW DFT in VASP 6.6.1, with the potentials In_d, Ga_d_GW, Zn, O and H, at 450 eV, in a periodic amorphous cell of about 72 metal atoms, made self-consistent at the one k-point (¼, ¼, ¼). Each run begins with a rough one in PBEsol, which in a charged cell gives a BRMIX warning, as it starts from neutral atoms. Every run is a single point at a structure that r²SCAN relaxed in our DFT code, in a cell that a learned potential had quenched. A defect's structure is a minimum from a search about one site. It needn't be the lowest there, nor its charge the stable one. The cell has one defect for about 100 O, and a uniform background cancels any charge. Its O are matched to the perfect film's by the least movement, which also names any vacant site, and a distance from the defect is from the nearest of that site and its H. r²SCAN and LAK are meta-GGAs, and HSE06 is a screened hybrid. A quadrupole coupling, as NMR sees it, is C_Q = eQV_zz/h, where V_zz is the largest principal value in size of the electric field gradient at the nucleus, with the atoms at rest and no spin. η is that tensor's asymmetry, from 0 to 1, and near 1 the sign of C_Q means little. Q is 2.85783 for ²H, −25.58 for ¹⁷O, 772 for ¹¹⁵In, 107 for ⁷¹Ga and 122 for ⁶⁷Zn, in mb (Pyykkö, Mol. Phys. 116, 1328, 2018), the last good to 8%. The cores are frozen, so their polarisation is left out. The atoms described are any H, any hydroxyl's O, the nearest metal to any H on metal and, where electrons are trapped, the nearby metal or pair of metals whose spheres gain most s electrons in r²SCAN. Beside an H, those must also match the metals that hold the electrons in our DFT code. If that leaves no O or no metal, the most changed one is added, which is that within 4 Å whose 1s level the defect moves most, up or down. In, Ga and Zn count as bonded to O within 2.65, 2.35 and 2.5 Å, and to H within 2.45, 2.2 and 2.25, and H to O within 1.3.", "film's_making": "The film is modelled by 8 cubic, periodic and stoichiometric cells of 168 atoms, with no surface and no hydrogen of their own. A learned potential cooled each from a melt, at 10 K/ps from 1,900 to 700 K, in a swollen box that it then released, which left it less dense, with wider voids. r²SCAN relaxed the cells to zero pressure, though a cube keeps a shear stress of about 1 GPa, and aged them: it put a vacancy (neutral, and +2) or a proton at each O, or a hydride beside each metal atom, relaxed, undid that and relaxed again, and kept any form that was over 0.04 eV lower with no O–O or metal–metal bond. A wider search can still find lower ones. A sputtered or ALD film isn't made so, and its structure may differ.", "known_errors": "Against PySCF's r²SCAN with all electrons in 11 small molecules, the gradients at In, Ga and Zn were on average 10 to 12% too small with the usual potentials, and 2 to 4% with semicore ones, which free the next s and p shells. With either they were about 4% too small at O, and 3% too large at H. In four cells of amorphous InGaZnO₄, semicore potentials raised In's by 10%, Ga's by 9% and Zn's by 4%. No value here is corrected for that. In five defects' cells with the usual potentials, a cutoff of 600 eV or four k-points moved an element's in r²SCAN by under 1% on average. No larger cell was tried, and no second code has repeated a film.", "lab_check": "Against seven measured couplings of Zn, Ga and O in crystalline oxides and hydroxides, r²SCAN's median miss was 20%, which misses our bar of 15%, LAK's 20% and HSE06's 18%. r²SCAN's were 20 to 26% too small at three Ga, 43% at the one Zn, and up to 17% too large at three O. With semicore potentials, which we tried afterwards, its median miss was 18%. We found none at In or H, or in a film.", "series": "Quadrupole couplings: added H atoms in amorphous InGaZnO₄ of low density (4.75 g/cm³)", "cell": {"name": "cell 4, site 149, from a search of the whole cell", "atoms_with_no_defect": "In24 Ga24 Zn24 O96", "side_Å": 13.71, "film's_density_g/cm³": 4.75}, "charge": "−1", "hydrogen_is": "a hydroxyl", "atoms_within_4_Å_of_the_defect_or_described_below,_by_their_numbers_in_this_cell,_xyz_in_Å": "H 168: 0.00 0.00 0.00; O 73: 0.30 0.07 -0.92; O 143: -0.06 -0.30 2.20; O 98: 0.24 2.20 0.89; In 7: 0.31 2.10 -1.29; Zn 70: -0.44 -0.74 -2.51; Zn 61: 0.31 -2.08 1.76; O 142: -0.39 -2.59 -2.07; O 149: 1.25 -3.11 0.48; O 151: -2.48 1.87 1.55; In 14: -1.97 0.30 2.95; Ga 39: -1.29 3.18 0.96; In 2: 2.12 2.92 1.13; O 95: 2.10 3.03 -1.01; O 90: -1.33 3.48 -0.88; Ga 35: 0.79 -3.62 -1.22; In 10: 1.51 0.03 3.64; O 138: -2.23 -0.49 -3.23; O 106: 0.78 -0.09 -3.90", "about_this_form": ["Unlike most, this form came from a search of the whole cell, and its H lies within 3.5 Å of the site.", "Its H is bonded as at charge +1, and metals nearby trap the two further electrons. Except in Ga-rich films with no In, such forms nearly always lie over their site's form at +1 in HSE06, even with the Fermi level at the conduction edge."], "nuclei": [{"nucleus": "²H of atom 168", "is": "a hydroxyl's H", "neighbours_(and_how_many_O_each_metal_has)": "nearest O at 0.972 and 2.22 Å; its O has Zn at 1.93 Å (4 O), In at 2.06 Å (5 O)", "C_Q_MHz": {"r²SCAN": 0.275, "LAK": 0.275, "HSE06": 0.276}, "η": {"r²SCAN": 0.05, "LAK": 0.06, "HSE06": 0.05}}, {"nucleus": "¹⁷O of atom 73", "is": "a hydroxyl's O", "neighbours_(and_how_many_O_each_metal_has)": "Zn at 1.93 Å (4 O), In at 2.06 Å (5 O); H at 0.972 Å", "from_the_defect_Å": 0.97, "in_the_perfect_film": "Zn at 1.91 Å (4 O), In at 2.05 Å (5 O), In at 2.07 Å (5 O)", "moved_from_there_Å": 1.01, "in_the_perfect_film_in_r²SCAN": {"C_Q_MHz": 5.61, "η": 0.98}, "C_Q_MHz": {"r²SCAN": -6.82, "LAK": -6.85, "HSE06": -6.87}, "η": {"r²SCAN": 0.57, "LAK": 0.47, "HSE06": 0.61}}, {"nucleus": "¹¹⁵In of atom 14", "is": "a metal with a share of the trapped electrons", "neighbours": "O at 2.14, 2.16 and 2.18 Å; nearest metal In at 2.96 Å", "from_the_defect_Å": 3.56, "in_the_perfect_film": "O at 2.03, 2.07, 2.08, 2.19 and 2.38 Å; nearest metal Ga at 3.09 Å", "moved_from_there_Å": 1.83, "s_electrons_gained_in_r²SCAN": 0.17, "in_the_perfect_film_in_r²SCAN": {"C_Q_MHz": 235, "η": 0.6}, "C_Q_MHz": {"r²SCAN": -200, "LAK": -211, "HSE06": -216}, "η": {"r²SCAN": 0.72, "LAK": 0.66, "HSE06": 0.7}}], "other_atoms_within_4_Å": {"columns": "the atom (and its neighbours), its distance from the defect in Å, C_Q in MHz in the perfect film in r²SCAN, the same here in r²SCAN, LAK and HSE06, and η here in r²SCAN", "rows": ["O 143 (In2Zn) 2.22 5.38 5.17 4.94 5.32 0.12", "O 98 (In2Ga, was In3Ga) 2.39 -2.68 -3.38 -3.15 -3.53 0.90", "In 7 (5 O) 2.48 243 166 162 173 0.23", "Zn 70 (4 O) 2.66 -5.7 12.5 12.7 12.9 0.21", "Zn 61 (4 O) 2.75 35.1 35.3 35.6 35.7 0.75", "O 142 (GaZn2) 3.34 -4.74 -4.14 -3.82 -4.34 0.77", "O 149 (InGaZn) 3.38 5.86 5.87 5.41 6.10 0.37", "O 151 (InGa2) 3.47 4.04 5.91 5.39 6.18 0.36", "Ga 39 (4 O) 3.56 -16.8 -10.4 -10.5 -10.7 0.79", "In 2 (5 O) 3.78 241 -261 -259 -275 1.00", "O 95 (In2Zn) 3.82 5.12 4.31 3.78 4.59 0.20", "O 90 (InGa2) 3.83 -5.38 -5.45 -5.07 -5.61 0.76", "Ga 35 (4 O) 3.90 -20.6 -20.6 -20.6 -21.6 0.91", "In 10 (5 O) 3.94 93 96 94 102 0.67", "O 138 (GaZn2) 3.96 4.68 4.48 4.23 4.57 0.56", "O 106 (GaZn2) 3.98 4.45 4.56 4.11 4.76 0.61"]}, "run_times": ["r²SCAN ground state, with core levels and field gradients, in VASP, 2 runs (168 to 169 atoms): 566 to 1,059 s each on 16 vCPUs (AMD EPYC, Intel Xeon).", "LAK ground state, with core levels and field gradients, in VASP (169 atoms): 852 s on 16 vCPUs (AMD EPYC).", "HSE06 ground state, with core levels and field gradients, in VASP (169 atoms): 2,822 s on 16 vCPUs (Intel Xeon)."]}